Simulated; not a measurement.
{"material": "amorphous Hf₅₄Nb₂₄Zr₂₂ oxide", "family": "optical oxide films and glasses", "design": {"base": "Hf", "second": "Zr", "second_percent": 22, "third": "Nb", "third_percent": 24, "fourth": null, "fourth_percent": 0}, "nominal_atomic_percent": {"Hf": 17.31, "Nb": 7.69, "O": 67.95, "Zr": 7.05}, "method": "One cell of this glass, which learned potentials quenched from the melt and DFT then relaxed. One cell's values scatter about the glass's. Springs kept the hot anions from pairing. So fast a quench leaves more disorder than a real glass has, and the composition may really crystallise or unmix. VASP then calculated the cells in r²SCAN+rVV10 at one k-point, without spin. A learned potential proposes how the ions follow a strain or a field, and directions in which it slides are pinned. That can leave one cell's modulus a fifth too high. The moduli are Voigt's averages, an upper bound. Neighbours are counted within 1.32 times the cation's usual distance to its three nearest anions, and their means are over the cations. The mean bond length averages each kind of bond's median. The formation energy is from the elements' crystals and molecules, with no correction. The electrons' responses are plain r²SCAN's. The spectrum is of independent electrons on a finer mesh, with the empty bands raised by HSE06's shift. Tauc's line is fitted where α is 30,000 to 200,000 per cm, and no gap is given where it ends well below the cells' lowest transitions. The index is at 633 nm, from ε∞ in a finite field, with that spectrum's dispersion.", "check_against_measurements": {"summary": "Against measurements on dense films and bulk glasses of oxides and oxynitrides, this method's mean error, and its root-mean-square error in a change, were: density 1% low and 5% (45 cases); Young's modulus 18% low and 21% (29 cases); index 1% high and 3% (34 cases); dielectric constant κ 3% low and 37% (76 cases); Tauc gap 13% low and 23% (31 cases, and 1 with no value). Over amorphous materials of all sorts, they were 1% high and 2% for 50 bond lengths, and 1% high and 13% for 53 coordination numbers. No formation energy or thermal conductivity was compared.", "properties": {"density": {"bar": "met", "least_change_taken_as_resolved": "12%"}, "Young's modulus": {"bar": "missed, with an error in a change of 21% (23% among films), against a bar of 11% and 64% for predicting no change", "least_change_taken_as_resolved": "26%"}, "refractive index": {"bar": "missed, with an error in a change of 4.1% among films, against a bar of 3.5% and 19% for predicting no change", "least_change_taken_as_resolved": "7%"}, "dielectric constant κ": {"bar": "missed, with an error in a change of 37% (45% among films), against a bar of 15% and 90% for predicting no change", "least_change_taken_as_resolved": "57%"}, "Tauc gap": {"bar": "missed, with an error in a change of 23%, against a bar of 9% and 39% for predicting no change", "least_change_taken_as_resolved": "26%"}, "mean bond length": {"bar": "missed, with an error in a change of 2.7% among films, against a bar of 2% and 22% for predicting no change", "least_change_taken_as_resolved": "4%"}, "mean coordination number": {"bar": "missed, with an error in a change of 13% (15% among films), against a bar of 10% and 69% for predicting no change", "least_change_taken_as_resolved": "17%"}}}, "atoms_in_the_cell": {"Hf": 18, "Nb": 8, "O": 70, "Zr": 7}, "density_g_per_cm3": 7.647, "youngs_modulus_gpa": 133.301, "mean_coordination": 6.515, "mean_bond_length_angstrom": 2.087, "formation_energy_ev_per_atom": -3.493, "static_dielectric_constant": 23.423, "refractive_index": 2.215, "tauc_gap_ev": 4.053, "bulk_modulus_gpa": 143.235, "shear_modulus_gpa": 49.558, "electronic_dielectric_constant": 4.716, "hse06_gap_between_levels_at_gamma_ev": 4.184, "failures": [], "structure_from_the_learned_potential": {"cubic_cell_side_angstrom": 10.784, "positions_angstrom": {"Hf": [[6.392, 9.446, 2.445], [6.895, 4.844, 3.719], [0.547, 8.531, 9.222], [3.175, 4.211, 8.922], [4.482, 4.758, 5.762], [10.136, 4.626, 3.695], [0.673, 1.022, 8.723], [5.062, 6.497, 0.752], [6.535, 8.075, 5.749], [9.013, 9.553, 0.356], [1.264, 6.978, 1.842], [9.413, 5.978, 6.684], [9.497, 8.43, 3.92], [8.839, 6.448, 1.028], [1.103, 3.604, 6.508], [1.65, 7.157, 6.354], [2.914, 1.928, 0.401], [5.988, 1.678, 9.817]], "Nb": [[3.457, 9.885, 7.716], [7.308, 1.946, 5.458], [8.718, 3.372, 8.623], [8.319, 1.958, 1.991], [5.177, 1.777, 2.529], [0.448, 3.699, 0.715], [8.687, 10.597, 7.674], [0.766, 10.403, 5.466]], "O": [[10.257, 10.461, 4.068], [7.452, 9.414, 6.954], [3.964, 4.891, 3.728], [7.621, 1.845, 0.299], [0.813, 1.218, 6.507], [6.907, 0.422, 8.611], [4.986, 8.697, 4.434], [0.313, 8.955, 2.102], [4.082, 2.427, 9.501], [5.95, 0.703, 5.256], [6.561, 7.19, 7.8], [3.458, 6.562, 5.666], [3.25, 6.383, 1.601], [4.861, 4.597, 7.711], [6.014, 3.512, 5.049], [4.767, 10.646, 2.887], [9.935, 7.782, 10.629], [10.701, 5.583, 0.639], [6.518, 3.159, 2.392], [9.432, 1.485, 8.58], [0.609, 3.211, 4.517], [1.519, 2.23, 2.029], [1.912, 8.098, 0.018], [7.51, 9.047, 4.106], [7.013, 0.649, 2.629], [2.925, 3.505, 5.618], [8.406, 8.246, 1.946], [6.867, 3.502, 9.381], [8.378, 2.532, 3.986], [4.613, 10.258, 9.398], [0.365, 5.588, 5.556], [10.009, 3.907, 7.268], [2.142, 10.447, 9.108], [2.5, 10.755, 1.09], [9.759, 3.661, 10.16], [8.422, 5.043, 2.396], [4.62, 5.152, 10.139], [2.186, 4.019, 10.723], [7.12, 6.242, 10.738], [8.415, 9.235, 9.198], [9.509, 0.442, 1.646], [5.012, 9.008, 7.13], [4.926, 1.091, 0.699], [1.956, 0.138, 4.001], [8.698, 0.655, 6.011], [8.587, 4.953, 4.983], [2.524, 9.411, 5.9], [1.757, 2.755, 8.263], [9.919, 3.117, 2.07], [6.912, 9.657, 0.432], [0.249, 8.47, 5.382], [8.278, 5.294, 8.251], [7.546, 2.736, 7.1], [8.593, 7.439, 5.558], [10.23, 6.684, 3.051], [4.961, 7.839, 9.99], [4.684, 8.456, 1.685], [5.961, 6.304, 2.548], [3.931, 1.864, 3.97], [10.703, 7.126, 7.779], [10.581, 9.985, 7.607], [3.868, 3.04, 1.79], [0.858, 1.899, 10.541], [2.114, 7.517, 3.572], [1.212, 4.803, 2.522], [5.995, 6.167, 5.118], [3.694, 0.639, 6.769], [10.654, 10.255, 10.156], [2.071, 5.228, 7.546], [2.275, 8.173, 8.039]], "Zr": [[3.562, 9.264, 0.148], [4.002, 6.977, 3.613], [2.503, 3.419, 3.515], [0.742, 0.099, 2.257], [4.039, 10.665, 4.808], [6.347, 9.038, 8.935], [6.314, 5.534, 8.891]]}}, "structure_relaxed_by_dft": {"cubic_cell_side_angstrom": 10.746, "positions_angstrom": {"Hf": [[6.359, 9.388, 2.416], [6.849, 4.832, 3.677], [0.536, 8.467, 9.178], [3.155, 4.219, 8.896], [4.488, 4.722, 5.761], [10.086, 4.6, 3.693], [0.706, 1.014, 8.701], [5.027, 6.538, 0.745], [6.517, 8.041, 5.715], [8.981, 9.546, 0.336], [1.259, 6.957, 1.869], [9.365, 5.938, 6.656], [9.45, 8.415, 3.893], [8.813, 6.443, 1.032], [1.09, 3.561, 6.489], [1.638, 7.124, 6.249], [2.905, 1.933, 0.398], [5.932, 1.598, 9.776]], "Nb": [[3.428, 9.824, 7.679], [7.301, 1.916, 5.436], [8.681, 3.344, 8.613], [8.291, 1.946, 1.973], [5.163, 1.759, 2.533], [0.452, 3.697, 0.721], [8.672, 10.555, 7.662], [0.708, 10.394, 5.473]], "O": [[10.196, 10.464, 4.053], [7.493, 9.344, 6.907], [4.035, 4.848, 3.708], [7.571, 1.77, 0.279], [0.783, 1.279, 6.498], [6.947, 0.413, 8.546], [4.961, 8.66, 4.41], [0.346, 8.918, 2.144], [4.079, 2.44, 9.488], [5.931, 0.676, 5.269], [6.51, 7.147, 7.754], [3.485, 6.523, 5.689], [3.229, 6.38, 1.65], [4.857, 4.537, 7.7], [6.014, 3.468, 5.013], [4.749, 10.606, 2.891], [9.901, 7.767, 10.603], [10.688, 5.596, 0.642], [6.511, 3.144, 2.345], [9.447, 1.493, 8.558], [0.597, 3.186, 4.497], [1.512, 2.244, 2.028], [1.912, 8.074, 0.013], [7.47, 9.027, 4.089], [6.992, 0.62, 2.617], [2.908, 3.511, 5.584], [8.362, 8.267, 1.925], [6.83, 3.451, 9.353], [8.361, 2.483, 3.95], [4.668, 10.296, 9.323], [0.338, 5.565, 5.503], [9.976, 3.903, 7.255], [2.222, 10.431, 9.15], [2.481, 10.742, 1.12], [9.702, 3.656, 10.162], [8.379, 5.01, 2.37], [4.578, 5.184, 10.107], [2.192, 4.01, 10.703], [7.078, 6.266, 10.701], [8.429, 9.169, 9.144], [9.491, 0.437, 1.621], [5.023, 9.031, 7.07], [4.881, 1.05, 0.708], [1.931, 0.162, 4.02], [8.724, 0.638, 5.988], [8.522, 4.893, 4.966], [2.479, 9.357, 5.867], [1.781, 2.744, 8.257], [9.882, 3.097, 2.063], [6.87, 9.628, 0.382], [0.197, 8.472, 5.36], [8.249, 5.27, 8.244], [7.534, 2.706, 7.078], [8.547, 7.375, 5.496], [10.146, 6.663, 3.013], [4.897, 7.862, 9.924], [4.625, 8.467, 1.656], [5.96, 6.368, 2.537], [3.92, 1.855, 3.973], [10.661, 7.093, 7.723], [10.628, 9.961, 7.569], [3.868, 3.025, 1.794], [0.842, 1.891, 10.52], [2.044, 7.36, 3.704], [1.193, 4.788, 2.524], [5.963, 6.138, 5.086], [3.582, 0.638, 6.738], [10.632, 10.213, 10.092], [2.047, 5.216, 7.51], [2.263, 8.156, 7.976]], "Zr": [[3.531, 9.304, 0.102], [3.996, 6.936, 3.635], [2.506, 3.417, 3.506], [0.75, 0.128, 2.274], [4.018, 10.619, 4.802], [6.346, 8.996, 8.888], [6.289, 5.486, 8.872]]}}, "run_times": ["melt and quench on the learned potential PET-MAD-S 1.6 (with VASP's single points, to correct its pressure), 6 runs (100 to 103 atoms): 4,907 to 10,257 s each on 4 vCPUs (AMD EPYC).", "r²SCAN+rVV10 relaxation in VASP, 6 runs (100 to 103 atoms): 386 to 966 s each on 16 vCPUs (AMD EPYC, Intel Xeon).", "r²SCAN response to a field in VASP, 4 runs (100 to 103 atoms): 1,249 to 2,523 s each on 16 vCPUs (AMD EPYC, Intel Xeon).", "r²SCAN+rVV10 force constants in VASP, 4 runs (100 to 103 atoms): 523 to 955 s each on 16 vCPUs (AMD EPYC, Intel Xeon).", "r²SCAN+rVV10 elastic constants in VASP, 6 runs (100 to 103 atoms): 761 to 2,018 s each on 16 vCPUs (AMD EPYC, Intel Xeon).", "HSE06 levels in VASP, 4 runs (100 to 103 atoms): 199 to 533 s each on 16 vCPUs (AMD EPYC, Intel Xeon).", "r²SCAN optical spectrum in VASP, 4 runs (100 to 103 atoms): 643 to 1,225 s each on 16 vCPUs (AMD EPYC)."]}